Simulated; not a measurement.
{"formula": "BaPtTeO6", "space_group": "P312", "property": "Seebeck coefficient against doping and temperature", "of": {"carriers": "holes"}, "method": {"name": "Boltzmann equation at a constant relaxation time, on HSE06's bands with spin–orbit coupling, as our own script fitted them to its levels and r²SCAN's", "program": "The DFT code and BoltzTraP2 26.3.1", "known_error": "In our only tests with gaps over 1 eV in r²SCAN, on three oxides and TiCoSb, whose gaps reach 2.2 eV, it fell short of all 14 measured coefficients, typically by a third."}, "notes": ["BoltzTraP2 interpolated the bands from 69 k-points that symmetry leaves distinct, and misses further points near the edges by about 2 meV.", "Each mass is that of one parabolic band with as many holes and the same conductivity or Seebeck coefficient.", "The values without an axis are for grains of all orientations side by side.", "While one sign of carrier conducts, the coefficient depends on how the relaxation time changes with energy, and not on its length. The second set of values has scattering in proportion to the density of states, which in doped crystals missed measurements by more, nearly always falling short, and sometimes had the wrong sign.", "Doping only moves the Fermi level in the static crystal's bands, which is crude at 10²¹ per cm³. Phonon drag and polarons are left out, and whether the crystal can be so doped or so heated isn't calculated.", "The remaining notes are on the crystal's structure and ground state.", "In our tests on compounds of Rh, Ir, Pd, Pt or Au with oxygen or a halogen, the gap in r²SCAN was typically 30 to 50% narrower than HSE06's, which may itself be too wide.", "With spin–orbit coupling a gap in r²SCAN is usually too narrow, so it needn't be nearer the real one than the gap without."], "caution": "Some of these results are doubtful; see the notes after them.", "structure": {"cell": {"a": 5.255, "c": 5.831}, "sites": [["Ba", "1a", 0, 0, 0], ["Pt", "1d", "1/3", "2/3", 0.5], ["Te", "1f", "2/3", "1/3", 0.5], ["O", "6l", 0.3773, 0.01, 0.6865]], "relaxed_in": "r²SCAN", "starting_structure": "a calculated one, made by putting other elements into a structure from the Materials Project or the Crystallography Open Database and relaxing it with the learned potential PET-OMat"}, "values": {"net_doping_per_cm3": [1e+18, 1e+19, 1e+20, 1e+21], "seebeck_coefficient_microvolt_per_K": {"300 K": [691, 493, 299, 135], "600 K": [789, 591, 393, 203], "900 K": [823, 625, 427, 229]}, "seebeck_coefficient_with_scattering_by_density_of_states_microvolt_per_K": {"300 K": [611, 413, 220, 58], "600 K": [732, 534, 337, 161], "900 K": [801, 602, 405, 218]}, "seebeck_coefficient_by_axis_microvolt_per_K": {"a": {"300 K": [701, 503, 309, 144], "600 K": [797, 599, 401, 209], "900 K": [828, 630, 432, 234]}, "c": {"300 K": [649, 451, 255, 78], "600 K": [734, 535, 338, 145], "900 K": [775, 576, 378, 181]}}, "conductivity_over_relaxation_time_1e18_per_ohm_m_s": {"300 K": [0.0051, 0.051, 0.5, 4.0], "600 K": [0.0033, 0.033, 0.33, 3.0], "900 K": [0.0026, 0.026, 0.26, 2.4]}, "conductivity_over_relaxation_time_by_axis_1e18_per_ohm_m_s": {"a": {"300 K": [0.0062, 0.062, 0.61, 5.2], "600 K": [0.0044, 0.044, 0.43, 4.0], "900 K": [0.0035, 0.035, 0.35, 3.3]}, "c": {"300 K": [0.0028, 0.028, 0.26, 1.6], "600 K": [0.0012, 0.012, 0.12, 0.91], "900 K": [0.00073, 0.0073, 0.072, 0.61]}}, "fermi_level_below_the_valence_band_top_eV": {"300 K": [-0.14, -0.08, -0.02, 0.06], "600 K": [-0.36, -0.24, -0.12, 0.01], "900 K": [-0.59, -0.41, -0.23, -0.05]}, "conductivity_mass_in_electron_masses": {"300 K": [5.5, 5.5, 5.7, 7.1], "600 K": [8.5, 8.5, 8.6, 9.5], "900 K": [11, 11, 11, 12]}, "seebeck_mass_in_electron_masses": {"300 K": [4.6, 4.6, 4.7, 5.3], "600 K": [4.9, 4.9, 4.9, 4.9], "900 K": [4.3, 4.3, 4.3, 4.1]}, "highest_power_factor_over_relaxation_time_1e10_W_per_m_K2_s": {"300 K": 7.3, "600 K": 12, "900 K": 13}, "doping_at_that_power_factor_per_cm3": {"300 K": 8e+20, "600 K": 1e+21, "900 K": 1e+21}, "seebeck_coefficient_at_that_power_factor_microvolt_per_K": {"300 K": 146, "600 K": 203, "900 K": 229}, "gap_of_these_bands_eV": 3.77}, "ground_state": {"method": "r²SCAN", "program": "dft", "energy_above_hull_meV_per_atom": 0, "magnetic_order": "none"}, "notes_on_the_results": {"notes": ["The holes are so heavy that they may hop rather than move in bands, which the calculation assumes.", "The bands are r²SCAN's, corrected by a fit to HSE06's own levels at 40 k-points. Near the edges the fit misses a point that is left out of it by about 1 meV, on average.", "The bands have a gap of 3.77 eV, against a gap of 2.48 eV in r²SCAN with spin–orbit coupling.", "Within 0.3 eV of their top, the valence bands have maxima at a point near k = (0.33, 0.33, 0.05) (2 valleys, in one spin–orbit branch) and at M (3 valleys, in one spin–orbit branch, 0.10 eV lower). Here k is in the reciprocal axes of the conventional cell. Valleys with a barrier of under 15 meV between them count as one. Where the coupling parts the spins, a valley that is named for a point may lie beside it.", "The highest power factor is sought among the dopings of 10¹⁷ to 10²¹ per cm³ that give the coefficient the carriers' own sign, and leave the Fermi level within 0.5 eV of the gap. At 600 and 900 K it is still rising at one of those limits."]}, "run_times": {"this_property": ["r²SCAN+SOC single point with band energies, 2 runs (9 atoms, 81 k-points): 12 s (bands at 44 k-points) and 13 s (bands at 53 k-points) on 16 vCPUs (AMD EPYC).", "r²SCAN+SOC single point with band energies (9 atoms, 81 k-points, bands at 9 k-points): 19 s on 4 vCPUs (AMD EPYC).", "Gaussian-process model of a hybrid's correction to the bands, 3 runs: 1 s each on 4 vCPUs (Intel Xeon), summing to 3 s.", "HSE06+SOC single point with band energies, 2 runs (9 atoms, 48 k-points, light settings): 2.1 min (bands at 13 k-points) and 2.3 min (bands at 18 k-points) on 16 vCPUs (AMD EPYC).", "BoltzTraP2, band interpolation and Boltzmann transport (9 atoms, 12 bands, 69 irreducible k-points): 8 s on 4 vCPUs (Intel Xeon).", "BoltzTraP2, band interpolation and search for valleys (9 atoms, 12 bands, 69 irreducible k-points): 2 s on 4 vCPUs (Intel Xeon).", "Together these used 79 vCPU-minutes."]}}